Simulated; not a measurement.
{"formula": "BiI3", "space_group": "R-3", "property": "point defect", "of": {"defect": "interstitial H"}, "method": {"name": "r²SCAN+rVV10 supercell at one k-point, searched from several starting structures in PBEsol, corrected for its size, and set against HSE06's band edges", "program": "VASP 6.6.1, with our DFT code for the band edges and the permittivity, and pydefect 0.10.1 for the correction", "known_error": "Hydrogen's levels were 0.07 eV from measured ones on average in eight semiconductors, though in wide gaps it came out deep where a shallow state is also seen; formation energies were 0.5 eV off for Schottky and Frenkel pairs, nearly all in halides, and a like calculation of neutral oxygen vacancies was 0.8 eV off."}, "notes": ["Charges from +1 to −3 were calculated, in a supercell of 48 atoms whose images lie 13.5 Å apart. There, at one mean-value k-point, away from Γ, VASP relaxed 18 defect structures with PBEsol, and then, with r²SCAN+rVV10, the best at each charge that the defect held. A relaxation stops, often at its first step in the second functional, once it is predicted to gain under 4 meV more in the first or 8 meV in the second, and that gain is counted. One that runs out of steps may have up to 50 meV left. The size correction (after Kumagai and Oba) uses a static permittivity of 6.1 to 16.1 by axis.", "A charge more negative than −1 would be unusual for this defect, and isn't counted. Its last electrons may be trapped on the host's atoms beside it. Whether a charge more negative than −1 is stable isn't known, since that turns on an energy that this method can't give.", "H₂ is taken as no richer than at 1000 K and 1 bar, and all else is at 0 K. Steam and hydrogen's other gaseous compounds are counted only as solids at 0 K, so in a crystal that hydrogen reduces easily the true formation energy is higher.", "Only the nearest neighbours are listed, so longer bonds may be left out. In such a compound of Bi, HSE06's gap may be too wide as well as too narrow, and the levels' depths err with it. The edges' error also passes into the formation energies of charged states, and of those with a shallow or localised carrier.", "The remaining notes are on the crystal's structure and ground state.", "Without spin–orbit coupling, the gap in r²SCAN+rVV10 of a compound of Pb, Bi or Po can be far wider than the real one, as it is in PbTe and Bi₂Te₃.", "With spin–orbit coupling a gap in r²SCAN+rVV10 is usually too narrow, so it needn't be nearer the real one than the gap without."], "caution": "Some of these results are doubtful; see the notes after them.", "values": {"host_band_gap_eV": 3.08, "stable_charges": [1, -1], "further_charges_may_be_stable": true, "transition_levels": [{"charges": "+1/-1", "above_valence_band_eV": 1.85, "below_conduction_band_eV": 1.23}], "formation_energy_with_fermi_level_at_valence_band_top_eV": {"+1": 0.17, "-1": 3.88}, "formation_energy_with_fermi_level_in_mid_gap_eV": 1.71, "growth_for_these_energies": {"favours_the_defect": "most", "chemical_potentials_from_elements_at_0_K_eV": {"H": -0.71}, "in_equilibrium_with": ["H₂ gas at 1000 K and 1 bar"]}}, "structure": {"cell": {"a": 7.55, "c": 20.871}, "sites": [["Bi", "6c", 0, 0, 0.1666], ["I", "18f", 0.0033, 0.3353, 0.9198]], "relaxed_in": "r²SCAN+rVV10", "starting_structure": "a measured one from the Crystallography Open Database"}, "ground_state": {"method": "r²SCAN+rVV10", "program": "our DFT code", "energy_above_hull_meV_per_atom": 0, "magnetic_order": "none"}, "notes_on_the_results": {"notes": ["Aligned by the mean electrostatic potential, HSE06's valence-band top lies 0.26 eV below r²SCAN+rVV10's, and its conduction-band bottom 0.11 eV above r²SCAN+rVV10's, whose gap is 2.71 eV with the supercell's settings. These values leave out spin–orbit coupling, which narrows the ground state's gap by 1.22 eV. Unless it is said below, a deep level stays put while those edges move, so its depth changes by that edge's shift.", "The level (+1/−1) takes more than one electron at once (negative U), and there the charge 0 lies 0.22 eV higher with its electron self-trapped (and its self-interaction taken out).", "At a charge of +1, it has 1 I at 1.72 Å. At a charge of −1, it has 2 Bi at 2.03 Å. At a charge of −3, it has 1 Bi at 1.79 Å, and one Bi atom has moved 1.4 Å off its site.", "The following capture's numbers are only for information, and aren't settled, since one of its two states is never stable. At a charge of 0 the defect can capture a hole from the valence-band top, which frees 2.08 eV. The atoms then move, by 7.6 amu^½ Å in mass-weighted distance, and give 0.76 eV to phonons, so the emission peaks at 1.32 eV. Of that relaxation, 0.16 eV is the correction for the cell's size, mostly for the ions' polarisation beyond it. The motion and its forces are only those within the cell. By the forces that set off that motion, the phonons' mean energy is 28 meV, and so the Huang–Rhys factor is 27. That makes the band 0.35 eV wide at half its height in the cold, and 0.49 eV at 300 K. The two states' parabolas cross 0.57 eV up, which is the classical barrier to capture without light. Any error in HSE06's gap passes into these energies. This capture is at the level (+1/0), 2.08 eV above the valence-band top and 1.01 eV below the conduction-band bottom. That isn't among the levels above, since the state at a charge of 0 misses being stable by 0.22 eV where it comes nearest. In that state the electron traps itself. 55% of its orbital is on one Bi, with 16% on one I nearby. The Bi's 6 bonds to I, of 3.00 to 3.26 Å, change by between −0.02 and +0.36 Å. Another bond of 1.72 Å, between one H and one I, lengthens by 0.54 Å.", "These numbers aren't settled, and are only for information. With the Fermi level at the valence-band top, the formation energy came out at 6.85 eV at a charge of −2 and 9.42 eV at −3. Counted from the valence-band top, the runs put the level (−1/−3) at 2.77 eV.", "With the Fermi level at the valence-band top, the formation energy is 2.25 eV at a charge of 0. By these runs that charge is never stable."]}, "run_times": {"this_property": ["Our DFT code, r²SCAN single point, 2 runs (8 atoms): 5 s (3×3×3 k-mesh) and 10 s (5×5×5 k-mesh) on 4 vCPUs (AMD EPYC).", "Our DFT code, r²SCAN single point with band energies, 3 runs (8 atoms, 3×3×3 k-mesh): from 9 s (bands at 25 k-points) to 12 s (bands at 52 k-points) on 4 vCPUs (AMD EPYC), summing to 32 s.", "Our DFT code, HSE06 single point with band energies (8 atoms, 3×3×3 k-mesh, bands at 4 k-points): 55 s on 16 vCPUs (AMD EPYC).", "Our DFT code, r²SCAN single point with band energies (8 atoms, 4×4×4 k-mesh, bands at 4 k-points): 13 s on 4 vCPUs (AMD EPYC).", "Our DFT code, r²SCAN DFPT Γ-point phonons, permittivity and Born charges with their ground state (8 atoms, 4×4×4 k-mesh, further k-points of its own for the field's response): 80 s on 4 vCPUs (AMD EPYC 9R45).", "pydefect, finite-size charge corrections, 29 runs: 2 to 3 s each on 4 vCPUs, summing to 64 s.", "Its runs, timed or not, include those on the perfect crystal, and any on an element, but not those behind its hull of competing phases."]}}